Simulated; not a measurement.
{"series": "Core levels of the products of the adsorption of fluorinating gases on bare β-Ga₂O₃(010)", "what_changes": "the gas", "about": "These values are gathered from the members' own records, and the series may have further members that aren't given here. A pair of members is compared in the methods that have both. The methods disagree on it if two put it in opposite orders, each by more than any stated margin, and it's otherwise too close to tell if one is within that margin. Signs are counted likewise. A percentage is null where the mean size is within the margin. Agreement between methods doesn't show that they're right.", "quantities": [{"quantity": "F 1s binding energy from the clean face's vacuum level, in eV", "methods_and_checks": ["Plane-wave PAW DFT in VASP 6.6.1, as the difference of total energies with and without a core hole, corrected on a surface for the hole's periodic images. Each functional takes the same structure, which r²SCAN+rVV10 in our DFT code relaxed, mostly from a learned potential's proposal. Each element's binding energies are tied to one measured line, so the functionals' agreement on their size shows little, and it's their changes between members that test them. The runs have a frozen core, and on our test molecules r²SCAN's 2p shifts of Al, Si, P and S were on average 6 to 7% larger than all-electron PySCF's, by up to 0.6 eV, and some metals' were off by as large a share or more. A small shift whose initial- and final-state parts nearly cancel can be off by a larger one. A member with unlike atoms of an element gives the sort that its note names. Unless the quantity names an element, that atom can be of another element from one member to the next, as the one that binds comes first. Outside metals each face has its own zero, its vacuum level, so a change of binding energy between faces includes that of their potentials, and spectra wouldn't show it as it stands. Members can differ in their site and coverage, and their own records have the known errors."], "members": [{"member": "HF", "note": "1s of F, bonded to 2 Ga of the surface; its sort is unchecked against measurements", "r²SCAN": 691.4, "HSE06": 691.35, "PBEsol": 691.34}, {"member": "NF3", "note": "1s of F, bonded to 2 Ga of the surface; its sort is unchecked against measurements", "r²SCAN": 691.18, "HSE06": 691.13, "PBEsol": 691.04}], "agreement": {"margin": 0.1, "all methods": {"on_each_member's_sign": {"agree": 2, "disagree": 0}, "on_each_pair's_order": {"agree": 1, "disagree": 0}}, "HSE06 against r²SCAN": {"on_each_member's_sign": {"agree": 2, "disagree": 0}, "on_each_pair's_order": {"agree": 1, "disagree": 0}, "mean_difference": -0.05, "mean_absolute_difference_as_percent_of_the_mean_size": 0.0, "mean_absolute_difference_in_changes_between_members_as_percent_of_their_mean_size": 0.0}, "PBEsol against r²SCAN": {"on_each_member's_sign": {"agree": 2, "disagree": 0}, "on_each_pair's_order": {"agree": 1, "disagree": 0}, "mean_difference": -0.1, "mean_absolute_difference_as_percent_of_the_mean_size": 0.0, "mean_absolute_difference_in_changes_between_members_as_percent_of_their_mean_size": 36.4}}}, {"quantity": "shift of the named atom's line from the free molecule's, in eV", "methods_and_checks": ["Plane-wave PAW DFT in VASP 6.6.1, as the difference of total energies with and without a core hole, corrected on a surface for the hole's periodic images. Each functional takes the same structure, which r²SCAN+rVV10 in our DFT code relaxed, mostly from a learned potential's proposal. Each element's binding energies are tied to one measured line, so the functionals' agreement on their size shows little, and it's their changes between members that test them. The runs have a frozen core, and on our test molecules r²SCAN's 2p shifts of Al, Si, P and S were on average 6 to 7% larger than all-electron PySCF's, by up to 0.6 eV, and some metals' were off by as large a share or more. A small shift whose initial- and final-state parts nearly cancel can be off by a larger one. A member with unlike atoms of an element gives the sort that its note names. Unless the quantity names an element, that atom can be of another element from one member to the next, as the one that binds comes first. Outside metals each face has its own zero, its vacuum level, so a change of binding energy between faces includes that of their potentials, and spectra wouldn't show it as it stands. Members can differ in their site and coverage, and their own records have the known errors."], "members": [{"member": "HF", "note": "1s of F, bonded to 2 Ga of the surface; counted from free HF's F bonded to H; its sort is unchecked against measurements", "r²SCAN": -2.91, "HSE06": -2.96, "PBEsol": -2.97}, {"member": "NF3", "note": "1s of F, bonded to 2 Ga of the surface; counted from free NF3's F bonded to N; its sort is unchecked against measurements", "r²SCAN": -3.61, "HSE06": -3.72, "PBEsol": -3.73}], "agreement": {"margin": 0.1, "all methods": {"on_each_member's_sign": {"agree": 2, "disagree": 0}, "on_each_pair's_order": {"agree": 1, "disagree": 0}}, "HSE06 against r²SCAN": {"on_each_member's_sign": {"agree": 2, "disagree": 0}, "on_each_pair's_order": {"agree": 1, "disagree": 0}, "mean_difference": -0.08, "mean_absolute_difference_as_percent_of_the_mean_size": 2.5, "mean_absolute_difference_in_changes_between_members_as_percent_of_their_mean_size": 8.6}, "PBEsol against r²SCAN": {"on_each_member's_sign": {"agree": 2, "disagree": 0}, "on_each_pair's_order": {"agree": 1, "disagree": 0}, "mean_difference": -0.09, "mean_absolute_difference_as_percent_of_the_mean_size": 2.8, "mean_absolute_difference_in_changes_between_members_as_percent_of_their_mean_size": 8.6}}}, {"quantity": "shift from the substrate's own line, of a surface atom that the species has changed, in eV", "methods_and_checks": ["Plane-wave PAW DFT in VASP 6.6.1, as the difference of total energies with and without a core hole, corrected on a surface for the hole's periodic images. Each functional takes the same structure, which r²SCAN+rVV10 in our DFT code relaxed, mostly from a learned potential's proposal. Each element's binding energies are tied to one measured line, so the functionals' agreement on their size shows little, and it's their changes between members that test them. The runs have a frozen core, and on our test molecules r²SCAN's 2p shifts of Al, Si, P and S were on average 6 to 7% larger than all-electron PySCF's, by up to 0.6 eV, and some metals' were off by as large a share or more. A small shift whose initial- and final-state parts nearly cancel can be off by a larger one. A member with unlike atoms of an element gives the sort that its note names. Unless the quantity names an element, that atom can be of another element from one member to the next, as the one that binds comes first. Outside metals each face has its own zero, its vacuum level, so a change of binding energy between faces includes that of their potentials, and spectra wouldn't show it as it stands. Members can differ in their site and coverage, and their own records have the known errors."], "members": [{"member": "HF", "note": "2p3/2 of surface Ga bonded to 3 O, and to F of the species; the mean of 1 at 0.27 and 1 at 1.07 in r²SCAN; its sort is unchecked against measurements", "r²SCAN": 0.67, "HSE06": 0.69, "PBEsol": 0.66}, {"member": "NF3", "note": "2p3/2 of surface Ga bonded to 2 O, and to 2 F of the species; its sort is unchecked against measurements", "r²SCAN": 1.28, "HSE06": 1.35, "PBEsol": 1.19}], "agreement": {"margin": 0.1, "all methods": {"on_each_member's_sign": {"agree": 2, "disagree": 0}, "on_each_pair's_order": {"agree": 1, "disagree": 0}}, "HSE06 against r²SCAN": {"on_each_member's_sign": {"agree": 2, "disagree": 0}, "on_each_pair's_order": {"agree": 1, "disagree": 0}, "mean_difference": 0.045, "mean_absolute_difference_as_percent_of_the_mean_size": 4.6, "mean_absolute_difference_in_changes_between_members_as_percent_of_their_mean_size": 8.2}, "PBEsol against r²SCAN": {"on_each_member's_sign": {"agree": 2, "disagree": 0}, "on_each_pair's_order": {"agree": 1, "disagree": 0}, "mean_difference": -0.05, "mean_absolute_difference_as_percent_of_the_mean_size": 5.1, "mean_absolute_difference_in_changes_between_members_as_percent_of_their_mean_size": 13.1}}}]}